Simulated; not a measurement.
{"formula": "Zn2TeS", "space_group": "Cm", "property": "point defect", "of": {"defect": "interstitial Te"}, "method": {"name": "HSE06 supercell at one k-point, with the atoms held where r²SCAN left them after a search in PBEsol, and corrected for its size", "program": "VASP 6.6.1, with our DFT code for the band gap and the permittivities, and pydefect 0.10.1 for the correction"}, "notes": ["Charges from +2 to −2 were calculated, in a supercell of 48 atoms whose images lie 10.7 Å apart. There, at one mean-value k-point, away from Γ, VASP relaxed 24 defect structures with PBEsol, and then, with r²SCAN, the best at each charge that the defect held. A relaxation stops, often at its first step in the second functional, once it is predicted to gain under 4 meV more in the first or 8 meV in the second, and that gain is counted. One that runs out of steps may have up to 50 meV left. The size correction (after Kumagai and Oba) uses a static permittivity of 9.8 to 10.2 by axis.", "Only its likeliest places were calculated, so a lower one may have been missed. Only the nearest neighbours are listed, so longer bonds may be left out.", "The remaining notes are on the crystal's structure and ground state.", "The gap in r²SCAN is typically 20 to 30% too narrow, by our tests."], "caution": "Some of these results are doubtful; see the notes after them.", "values": {"host_band_gap_eV": 2.1, "stable_charges": [2, 0], "transition_levels": [{"charges": "+2/0", "above_valence_band_eV": 0.37, "below_conduction_band_eV": 1.73}]}, "structure": {"cell": {"a": 13.464, "b": 4.078, "c": 7.037, "beta": 100.39}, "sites": [["Zn", "2a", 0, 0, 0], ["Zn", "2a", 0.2278, 0, 0.748], ["Zn", "2a", 0.4718, 0, 0.4433], ["Zn", "2a", 0.7437, 0, 0.2031], ["Te", "2a", 0.4256, 0, 0.7915], ["Te", "2a", 0.6692, 0, 0.5256], ["S", "2a", 0.1784, 0, 0.0482], ["S", "2a", 0.921, 0, 0.275]], "relaxed_in": "r²SCAN", "starting_structure": "a calculated one from the Alexandria database"}, "ground_state": {"method": "r²SCAN", "program": "our DFT code", "energy_above_hull_meV_per_atom": 50, "magnetic_order": "none"}, "notes_on_the_results": {"notes": ["VASP then ran HSE06 on five of the defect's structures and on the perfect cell, with the atoms held. Those are the states that were stable in r²SCAN or might become so, and the hybrid hasn't tested any other charge. The valence-band top is the perfect cell's highest level, moved by r²SCAN's step from its k-point to the true top, and the gap of 2.1 eV is HSE06's by our DFT code. These values leave out spin–orbit coupling, which narrows the ground state's gap by 0.10 eV.", "As the Fermi level rises through the gap, the defect's charge goes from +2 to 0. (+2/0) lies 0.37 eV above the valence-band top and 1.73 eV below the conduction-band bottom. It takes more than one electron at once (negative U), and there the charge +1 lies 0.55 eV higher. No negative state was found to be stable in the gap (though the crossing (0/−1) lies only 0.23 eV inside the conduction band).", "Counting from the valence-band top, the study from r²SCAN's energies, in the same gap, has (+2/0) at 0.28 eV.", "At a charge of 0, it has 1 S at 2.37 Å and 3 Zn at 2.63 to 2.67 Å, and one S atom has moved 1.7 Å away from it. At a charge of +2, it has 1 Zn at 2.54 Å and 2 Te at 2.77 Å, and one Zn atom has moved 1.1 Å away from it.", "At a charge of −2 at least one starting structure didn't settle, or rearranged the whole cell, and is left out."], "on_the_method": {"known_error": "This sort of defect wasn't checked systematically, but donors' levels deeper than 0.1 eV were 0.3 eV from measured ones on average, and anion vacancies' 0.5 eV."}}, "run_times": {"this_property": ["Our DFT code, r²SCAN single point (8 atoms, 60 k-points): 5 s on 4 vCPUs (Intel Xeon 6975P-C).", "Our DFT code, HSE06 single point with band energies (8 atoms, 64 k-points, bands at 1 k-point): 79 s on 16 vCPUs (AMD EPYC).", "Our DFT code, r²SCAN single point with band energies (8 atoms, 96 k-points, bands at 4 k-points): 18 s on 4 vCPUs (Intel Xeon Platinum 8488C).", "Our DFT code, r²SCAN DFPT Γ-point phonons, permittivity and Born charges with their ground state (8 atoms, 80 k-points, 640-point k-mesh for the density and further k-points of its own for the field's response): 95 s on 16 vCPUs (AMD EPYC).", "pydefect, finite-size charge corrections, 32 runs: 2 to 4 s each on 4 vCPUs (AMD EPYC), summing to 73 s.", "Its runs, timed or not, include those on the perfect crystal, and the semilocal search for the defect's structures."]}}